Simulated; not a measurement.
{"fragment": "H2", "formula": "H2", "face": "Al₃Sc(111)", "about": "Part of a network of reactions for the thermal atomic layer deposition of Al3Sc on itself. The slab was cut from the crystal at rev-vdW-DF2's lattice (a = 4.094 Å), and is 7.3 Å thick, with its lowest 50% of atoms held and Al and Sc outermost. In rev-vdW-DF2 it had the lowest surface energy of 9 endings of 5 low-index faces that aren't polar, each in its smallest cell, at chemical potentials midway between those of the film's equilibria with its two neighbouring solids. In rev-vdW-DF2's tests of this slab with Cl, CO and an adatom, a finer k-mesh than the energies' moved an energy of adsorption by up to 0.03 eV (2.3%), a wider cell (where the site was the same) by 0.04 eV (2.8%), and more held layers by 0.11 eV (7.6%), where the percentages are of those energies' mean size.", "method": "Plane-wave PAW DFT. rev-vdW-DF2 made the structures and vibrations, from starts that learned potentials proposed, and r²SCAN+rVV10, optB88-vdW and RPBE are single points on those structures. optB88-vdW is close kin to rev-vdW-DF2, so their agreement shows little, and RPBE has no dispersion, so it binds large fragments too weakly. A star marks what is adsorbed. Each fragment is alone in its cell on a clean face, where a film that grows is crowded and rough. Energies are electronic, with no zero-point energy unless they say so. The slab is Al48Sc16, with its lowest 32 atoms held, in a cell of 1.16 nm² by 25 Å, with a dipole correction. Its k-mesh is 2×2 shifted for structures and 3×3 shifted for energies, which are extrapolated from a Gaussian smearing of 0.2 eV. Each energy had a search for lower electronic states. rev-vdW-DF2's also tested for a magnet, and the other methods have spin only where it found one. Free molecules and solids were relaxed in rev-vdW-DF2 too, in cells and meshes of their own, and each method has one cutoff for them and the slab. Atoms count as bonded within 1.22 times the sum of their covalent radii plus 0.1 Å, and hollows of different stacking aren't told apart. Wavenumbers are with the slab held still, so by the reduced mass the stretch of a bond to one of its atoms is too low, by up to about half where that atom is much the lighter.", "search": "The learned potential PET-MAD relaxed 40 starts, which were made by bringing the free molecule down onto the face, so a form that lies behind a barrier isn't among them. It then tried 16 changes to the lowest. Another learned potential relaxed 48 more starts. DFT relaxed 3 of the proposed structures.", "known_errors": ["Against 9 binding energies of H, O and small molecules on Ru, Rh and Ir, derived from measurements, the mean absolute error was 0.33 eV (29% of the mean size) in rev-vdW-DF2, 0.49 (43%) in r²SCAN+rVV10, 0.33 (29%) in optB88-vdW and 0.29 (25%) in RPBE. In rev-vdW-DF2, all of them were too strong. RPBE's error is mostly that of NH₃ and two alkanes, which it binds too weakly or not at all. In rev-vdW-DF2, 7 differences between them of over 0.2 eV (0.61 on average) were 25% off, and 100% had the right sign. So rev-vdW-DF2 missed our pass mark (0.2 eV and 25%, with differences under 50% off and 85% right in sign). Trends between faces are barely tested. No measured case had a halogen, a precursor or a large ligand, or was on Mo or a compound.", "A random 75 early fragments were searched again, about three times as hard and from another seed. In rev-vdW-DF2 that found a state over 0.1 eV lower (3% of a mean formation energy) in 6 of them, by at most 0.8 eV. The larger ones among them had had about 50 to 65 starts on PET-MAD, where later ones have 112."], "adsorption_energy_eV": {"reaction": "H2(g) → H2*", "rev-vdW-DF2": -0.28, "r²SCAN+rVV10": -0.3, "optB88-vdW": -0.27, "RPBE": -0.09, "range": "0.21 eV, 89% of their mean size (0.03 eV without RPBE)", "signs": "agree"}, "desorption": {"about": "Whole, by detailed balance with an ideal gas, assuming that every collision sticks with no barrier, on 15 sites a nm². It may react sooner. The adsorbate's atoms vibrate harmonically on a rigid slab, with imaginary modes and those under 50 cm⁻¹ raised to that, which understates the entropy of what is loosely bound.", "°C": [200, 300, 400], "rev-vdW-DF2_zero_point_change_on_adsorbing_eV": 0.1, "free_energy_of_adsorption_at_10_Pa_eV": {"rev-vdW-DF2": [0.66, 0.84, 1.02], "r²SCAN+rVV10": [0.64, 0.82, 1.0], "optB88-vdW": [0.67, 0.85, 1.03], "RPBE": [0.85, 1.03, 1.21]}, "log10_rate_constant_per_s": {"rev-vdW-DF2": [11.8, 12.1, 12.3], "r²SCAN+rVV10": [11.5, 11.9, 12.2], "optB88-vdW": [11.9, 12.2, 12.4], "RPBE": [13.8, 13.8, 13.8], "range": [2.3, 1.9, 1.6], "range_without_RPBE": [0.4, 0.3, 0.2]}}, "in_rev-vdW-DF2": {"bonded": "H to 1 Sc (×2)", "bonds_to_the_slab_Å": {"H1–Sc(s)": [2.18], "H2–Sc(s)": [2.18]}, "own_bonds_Å": {"H1–H2": 0.78}, "bader_charge_e": -0.1, "bader_charges_e": {"H1": -0.05, "H2": -0.05}, "work_function_eV": {"clean": 4.43, "with_it": 4.35}, "d_band_centre_of_the_bonded_atoms_when_clean_eV": 1.95, "largest_move_of_a_slab_atom_Å": 0.03, "wavenumbers_cm-1": "131 260 266 563 1029 3697", "poses_and_their_eV_above_it_on_the_structures_mesh": [["H to 1 Sc (×2)", 0.0], ["no bond to the slab", 0.25]], "structure_Å": "H1 0.00 0.00 1.98; H2 -0.38 -0.68 1.98; Sc(s) -0.21 -0.34 -0.17"}, "run_times": ["a search for a fragment's poses with the learned potential PET-MAD (66 atoms): 168 s on 16 vCPUs (AMD EPYC).", "relaxations with a learned potential, and not DFT (66 atoms): 5 s on one shared H100.", "rev-vdW-DF2 relaxation of a slab, 4 runs (64 to 66 atoms): 17 to 266 s each on 16 vCPUs (AMD EPYC).", "rev-vdW-DF2 single point on a slab, with a search for lower electronic states, 3 runs (64 to 66 atoms): 14 to 201 s each on 16 vCPUs (AMD EPYC).", "r²SCAN+rVV10 single point on a slab, with a search for lower electronic states, 2 runs (64 to 66 atoms): 59 to 146 s each on 16 vCPUs (AMD EPYC).", "optB88-vdW single point on a slab, with a search for lower electronic states, 2 runs (64 to 66 atoms): 23 to 44 s each on 16 vCPUs (AMD EPYC).", "RPBE single point on a slab, with a search for lower electronic states, 2 runs (64 to 66 atoms): 12 to 31 s each on 16 vCPUs (AMD EPYC).", "rev-vdW-DF2 force constants of an adsorbate by finite differences in the DFT code (66 atoms): 141 s on 16 vCPUs (Intel Xeon)."]}